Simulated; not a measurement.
{"formula": "Sc2Fe", "space_group": "I4/mmm", "property": "orbital make-up of the electronic states", "method": {"name": "r²SCAN, with Löwdin's projections of the states", "program": "our DFT code", "known_error": "In our tests on 61 crystals, our DFT code and VASP agreed within 0.05 eV on a centre and 1 point on a share nine times in ten, but another choice of orbitals often changes a share by 10 to 60% of itself, and typically moves a centre by 0.1 eV, or by 0.3 for an early metal's d and 0.7 for a metal's p."}, "notes": ["Our DFT code projects the states on free atoms' orbitals, made orthogonal by Löwdin's method, and our own script averages over energy, so counts and shares are approximate.", "A shell's centre is the mean energy of the middle 80% of its filled states, over all its element's atoms, and its marks are the means around their 10% and 90% points. Its count includes its share of the bonds, so a formally empty shell has one too.", "Energies are from the Fermi level, and states are counted down to −12 eV, or −17 for Sc 3d. A shell may have gaps between its marks, so its centre is a mean and needn't be a level. Weight in a distant band can pull a mark far out, and the centre too.", "Densities of states are of both spins, and are converged to about 5%, except beside narrow peaks and in dips. Those at the Fermi level are averaged over about 0.1 eV, so beside a steep edge they take in its tail.", "The rest of the states lies in shells that aren't named, such as most elements' outer s, or in no orbital, as between the atoms. Most metals' empty p shells aren't projected on, so their neighbours' counts and shares take in part of that weight.", "The d shell of Sc is wide enough to take in part of the neighbours' states, so its weight in the filled states and at the Fermi level can be too high.", "The remaining notes are on the crystal's structure and ground state.", "r²SCAN puts the magnetic metals Cr, Fe and Co too low in energy beside many of their compounds, so one that has been made can seem unstable, most of all where that element is among its competing phases."], "caution": "The crystal's structure or ground state is in some doubt; see the notes after the results.", "structure": {"cell": {"a": 3.136, "c": 11.348}, "sites": [["Sc", "4e", 0, 0, 0.3698], ["Fe", "2a", 0, 0, 0]], "relaxed_in": "r²SCAN", "starting_structure": "a calculated one, made by putting other elements into a structure from the Materials Project or the Crystallography Open Database and relaxing it with the learned potential PET-OMat"}, "values": {"filled_shells": {"Sc 3d": {"electrons_per_atom": 1.9, "centre_eV": -1.53, "lower_mark_eV": -2.8, "upper_mark_eV": -0.5}, "Fe 3d": {"electrons_per_atom": 7.0, "centre_eV": -1.43, "lower_mark_eV": -2.3, "upper_mark_eV": -0.8}}, "states_at_the_fermi_level_per_eV_per_atom": 0.28, "mean_states_per_eV_per_atom_in_ranges_from_the_fermi_level": {"−1.5 to 0 eV": 1.51, "−0.3 to 0 eV": 0.39, "0 to 0.3 eV": 0.22, "0 to 1.5 eV": 1.09}, "shares_at_the_fermi_level_percent": {"Sc 3d": 50, "Fe 3d": 17, "the rest": 34}, "states_at_the_fermi_level_per_eV_per_atom_of_its_element": {"Sc 3d": 0.21, "Fe 3d": 0.14}}, "ground_state": {"method": "r²SCAN", "program": "our DFT code", "energy_above_hull_meV_per_atom": 110, "magnetic_order": "antiferromagnetic", "kind_of_order_is_decided_in_this_method": false}, "notes_on_the_results": {"notes": ["Within 1.5 eV of the Fermi level the density of states, per eV and atom and averaged over about 0.1 eV, is highest (2.57) at −1.35 eV. It stays above half of that from −2.23 to −0.63 eV, which reaches beyond those 1.5 eV. Within 1.5 eV of the Fermi level it is lowest (0.21) at +0.15 eV.", "The remaining notes are on the crystal's structure and ground state.", "The magnetic order is undecided, since the lowest states are too close to rank with confidence. DFT often gives a metal weak moments that the real one lacks, so this one's may not be real."]}, "run_times": {"this_property": ["Our DFT code, r²SCAN single point with density of states (12 atoms, 324 k-points, 2,048-point k-mesh for the density of states, spin-polarised): 82 s on 16 vCPUs (AMD EPYC)."]}}